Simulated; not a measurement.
{"formula": "Al8SbAs7", "space_group": "F-43m", "property": "a dopant's or impurity's charge states, levels and formation energy", "of": {"defect": "Ge on Sb's site"}, "series": ["Guests on Sb's site in Al8SbAs7 (F-43m)", "Ge on Sb's site in different crystals"], "results": {"r²SCAN": {"method": {"name": "r²SCAN supercell at one k-point, searched from several starting structures in PBEsol, corrected for its size, and set against HSE06's band edges, with the energies of the states that are stable or nearly so from a larger supercell of 128 atoms at four k-points", "program": "VASP 6.6.1 for the supercells and the alignment of the band edges, and our DFT code for the host's permittivities, gap in HSE06 and competing phases, with our own scripts for the search, the relaxations and the size correction", "known_error": "As it's run here, 23 levels of single acceptors were 0.20 eV from measured ones on average, or 48% of their mean depth, and mostly too deep. It gave no value for 1 more, which may be the harder ones. The tests of the method as it's run here weren't blind: the calculation, and our rules for which values count, were refined after results on those cases had been seen, though nothing was fitted to them. With earlier builds and no larger supercell, a blind test missed our pass mark on 15 acceptors, whose depths were 0.20 eV from measured ones on average (75% of the mean depth), and mostly too large. Formation energies were checked only for 8 interstitial 3d metals in Si, and were 0.43 eV (16%) from measured ones on average, and mostly too low.", "formation_energies": "They are VASP's, all raised by 0.01 eV, which is our DFT code's difference from it on single points at a charge of −1, each with its own elements. That is because VASP's PAW files here are lighter."}, "values": {"host_band_gap_in_HSE06_eV": 1.65, "stable_charges": [0, -1], "transition_levels": [{"charges": "0/-1", "above_valence_band_eV": 0.22, "below_conduction_band_eV": 1.44, "kind": "probably a shallow acceptor"}], "formation_energy_with_fermi_level_at_valence_band_top_eV": {"0": 0.87, "-1": 1.08}, "formation_energy_with_fermi_level_in_mid_gap_eV": 0.26, "growth_for_these_energies": {"favours_the_defect": "most", "chemical_potentials_from_elements_at_0_K_eV": {"Ge": 0.0, "Sb": -0.54}, "in_equilibrium_with": ["the phases into which the crystal would decompose, in its place", "elemental Al", "elemental Ge", "solid AlSb from the Materials Project"]}, "unpaired_electrons": {"0": 1, "-1": 0}}, "bader_charges": {"method": "Bader's partition of r²SCAN's density in our DFT code, on VASP's structures and spins, in units of e. They are usually much smaller than formal charges.", "by_the_cell's_charge": {"0": {"guest": -2.14, "atom_that_it_replaces": -1.97, "nearest_neighbours": [{"element": "Al", "count": 4, "mean_charge": 2.03, "in_the_perfect_crystal": 2.07}]}, "−1": {"guest": -2.41, "atom_that_it_replaces": -1.97, "nearest_neighbours": [{"element": "Al", "count": 4, "mean_charge": 2.04, "in_the_perfect_crystal": 2.07}]}}}, "second_code": {"method": "Our DFT code repeated the stable states in r²SCAN as single points on VASP's structures and spins, with its own PAW files and its own energies of the elements. It then searched each for a lower electronic state, with the spin free and the atoms held. The structures, the band edges, any change in a larger supercell and any hydrogen-like estimate are taken from the first calculation, so those aren't checked.", "levels_above_valence_band": {"(0/−1)": {"VASP_eV": 0.22, "dft_eV": 0.21, "difference_as_percent_of_the_gap": -0.3}}, "formation_energy_from_the_elements_in_mid_gap": {"VASP_eV": 0.79, "dft_eV": 0.8, "difference_as_percent": 1.6}, "search_by_charge": {"0": "It found no state more than 0.05 eV lower.", "−1": "It found no state more than 0.05 eV lower."}}}, "HSE06": {"method": {"name": "HSE06 supercell at one k-point, with the atoms relaxed from where r²SCAN left them after a search in PBEsol, and corrected for its size, with r²SCAN's changes of energy in a larger supercell of 128 atoms at four k-points", "program": "Our DFT code, after the semilocal runs in VASP 6.6.1, with our own scripts for the search, the relaxations and the size correction", "known_error": "As it's run here, 22 levels of single acceptors were 0.12 eV from measured ones on average, or 29% of their mean depth. It gave no value for 2 more, which may be the harder ones. The tests of the method as it's run here weren't blind: the calculation, and our rules for which values count, were refined after results on those cases had been seen, though nothing was fitted to them."}, "values": {"host_band_gap_eV": 1.66, "stable_charges": [0, -1], "transition_levels": [{"charges": "0/-1", "above_valence_band_eV": 0.34, "below_conduction_band_eV": 1.32, "doubt": "Its hole may be widely spread, which in so small a cell makes it too deep"}]}, "second_code": {"method": "For a random sample, VASP repeated this study in HSE06 with its own PAW files, from the same structures of r²SCAN's, which it relaxed. It shares the host's gap, the step from the supercell's k-point to the valence-band top, the permittivity and r²SCAN's changes in a larger supercell. It tried only the spins that r²SCAN had, and made no search for a lower state.", "levels_above_valence_band": {"(0/−1)": {"dft_eV": 0.34, "VASP_eV": 0.35, "difference_as_percent_of_the_gap": 0.4}}, "formation_energy_from_the_elements_in_mid_gap": {"dft_eV": 0.84, "VASP_eV": 0.93, "difference_as_percent": 9.9}}}, "DD-RSH-CAM": {"method": {"name": "DD-RSH-CAM supercell at one k-point, with the atoms relaxed from where r²SCAN left them after a search in PBEsol, and corrected for its size, with r²SCAN's changes of energy in a larger supercell of 128 atoms at four k-points", "program": "Our DFT code, after the semilocal runs in VASP 6.6.1, with our own scripts for the search, the relaxations and the size correction", "known_error": "As it's run here, 20 levels of single acceptors were 0.53 eV from measured ones on average, or 122% of their mean depth, and mostly too deep. We count that as a miss. It gave no value for 4 more, which may be the harder ones. The tests of the method as it's run here weren't blind: the calculation, and our rules for which values count, were refined after results on those cases had been seen, though nothing was fitted to them."}, "values": {"host_band_gap_eV": 1.78, "stable_charges": [0, -1], "transition_levels": [{"charges": "0/-1", "above_valence_band_eV": 0.44, "below_conduction_band_eV": 1.35, "doubt": "Its hole may be widely spread, which in so small a cell makes it too deep"}]}, "second_code": {"method": "For a random sample, VASP repeated this study in DD-RSH-CAM with its own PAW files, from the same structures of r²SCAN's, which it relaxed. It shares the host's gap, the step from the supercell's k-point to the valence-band top, the permittivity and r²SCAN's changes in a larger supercell. It tried only the spins that r²SCAN had, and made no search for a lower state.", "levels_above_valence_band": {"(0/−1)": {"dft_eV": 0.44, "VASP_eV": 0.47, "difference_as_percent_of_the_gap": 2.1}}, "differences": "The charges that come out stable in the supercell, before any doubt of them, are 0, −1 in our DFT code, but +1, 0, −1 in VASP."}}}, "formation_energy_from_the_elements_in_mid_gap": {"about": "The guest comes from its element at 0 K, and any atom that it replaces returns to its own, so no compound limits their chemical potentials. The Fermi level is in the middle of HSE06's gap, and each method has its own lowest charge there. The elements have r²SCAN's structures and magnetic orders in each method, but for weak moments and moves worth under 0.05 eV, and any change that r²SCAN found in a larger supercell is added in each. Unless it's noted otherwise, the r²SCAN and rev-vdW-DF2 values are VASP's, shifted by our DFT code's difference from it on single points in r²SCAN. The HSE06 value comes from the same code and supercells as its levels, with no dispersion forces. The rev-vdW-DF2 value comes from single points in VASP on r²SCAN's structures and spins, at each charge within 0.5 eV of the lowest in r²SCAN. HSE06's and rev-vdW-DF2's formation energies haven't been checked against measurements.", "r²SCAN": {"program": "VASP, shifted towards our DFT code", "charge": -1, "energy_eV": 0.8}, "HSE06": {"program": "our DFT code", "charge": -1, "energy_eV": 0.84, "by_charge_with_fermi_level_at_valence_band_top_eV": {"0": 1.33, "−1": 1.67}}, "rev-vdW-DF2": {"program": "VASP, shifted towards our DFT code", "charge": -1, "energy_eV": 0.56}, "agreement": {"on_the_sign": "they agree", "spread_eV": 0.28, "spread_as_percent_of_the_mean_size": 38}}, "explaining_quantities": {"about": "These are for the first supercell, and the charges that came out stable, except those whose energy is only an estimate. Each functional relaxes from the last one's structure, and stops once it's predicted to gain under 8 meV more (16 in r²SCAN, after its first step), so distances may be a few hundredths of an Å off its own minimum, or still the last one's. One k-point can split bonds that should be equal, by as much as 6% for a soft centre in a narrow gap, and so a splitting of that size doesn't show a real distortion. A guest's move off its site may be false too. Orbitals are Kohn–Sham ones at the supercell's one k-point, which misses the band edges, and count from that functional's own valence-band top with no correction for the cell's charge, so they aren't transition levels. The nearest atoms needn't all be bonded.", "host_band_edges_on_r²SCAN's_structure_with_the_mean_potentials_aligned": {"r²SCAN": {"valence_band_top_eV": 0.0, "conduction_band_bottom_eV": 1.37}, "HSE06": {"valence_band_top_eV": -0.25}}, "host_static_permittivity_in_r²SCAN_principal_values": [10.5, 10.5, 10.5], "r²SCAN": {"moments_and_shares": "within VASP's atomic spheres", "nearest_atoms_of_the_replaced_atom_Å": {"Al": [2.59, 2.59, 2.59, 2.59]}, "by_charge": {"0": {"no_atom_moved_in_this_functional": true, "nearest_atoms_Å": {"Al": [2.42, 2.43, 2.43, 2.49]}, "guest_off_its_site_Å": 0.05, "largest_move_of_a_host_atom_Å": 0.16, "the_cell's_moment_μB": 1, "moment_on_the_guest_μB": 0.14, "highest_filled_orbital": {"eV": -0.03, "percent_on_the_guest": 18}, "lowest_empty_orbital": {"eV": 0.17, "percent_on_the_guest": 26}}, "-1": {"no_atom_moved_in_this_functional": true, "nearest_atoms_Å": {"Al": [2.41, 2.41, 2.41, 2.41]}, "guest_off_its_site_Å": 0.01, "largest_move_of_a_host_atom_Å": 0.2, "the_cell's_moment_μB": 0, "highest_filled_orbital": {"eV": 0.05, "percent_on_the_guest": 22}, "lowest_empty_orbital": {"eV": 1.92, "percent_on_the_guest": 0}}}}, "HSE06": {"moments_and_shares": "Hirshfeld's and Voronoi's, in our DFT code", "nearest_atoms_of_the_replaced_atom_Å": {"Al": [2.58, 2.58, 2.58, 2.58]}, "by_charge": {"0": {"nearest_atoms_Å": {"Al": [2.43, 2.44, 2.45, 2.53]}, "guest_off_its_site_Å": 0.07, "largest_move_of_a_host_atom_Å": 0.14, "the_cell's_moment_μB": 1, "moment_on_the_guest_μB": 0.28, "highest_filled_orbital": {"eV": -0.05, "percent_on_the_guest": 14}, "lowest_empty_orbital": {"eV": 0.49, "percent_on_the_guest": 25}}, "-1": {"nearest_atoms_Å": {"Al": [2.41, 2.41, 2.41, 2.41]}, "guest_off_its_site_Å": 0.01, "largest_move_of_a_host_atom_Å": 0.18, "the_cell's_moment_μB": 0, "highest_filled_orbital": {"eV": 0.03, "percent_on_the_guest": 16}, "lowest_empty_orbital": {"eV": 2.22, "percent_on_the_guest": 0}}}}, "DD-RSH-CAM": {"moments_and_shares": "Hirshfeld's and Voronoi's, in our DFT code", "nearest_atoms_of_the_replaced_atom_Å": {"Al": [2.58, 2.58, 2.58, 2.58]}, "by_charge": {"0": {"nearest_atoms_Å": {"Al": [2.43, 2.44, 2.45, 2.53]}, "guest_off_its_site_Å": 0.07, "largest_move_of_a_host_atom_Å": 0.14, "the_cell's_moment_μB": 1, "moment_on_the_guest_μB": 0.28, "highest_filled_orbital": {"eV": -0.04, "percent_on_the_guest": 14}, "lowest_empty_orbital": {"eV": 0.67, "percent_on_the_guest": 24}}, "-1": {"nearest_atoms_Å": {"Al": [2.41, 2.41, 2.41, 2.42]}, "guest_off_its_site_Å": 0.01, "largest_move_of_a_host_atom_Å": 0.18, "the_cell's_moment_μB": 0, "highest_filled_orbital": {"eV": 0.03, "percent_on_the_guest": 16}, "lowest_empty_orbital": {"eV": 2.33, "percent_on_the_guest": 0}}}}}, "structure": {"host": {"relaxed_in": "r²SCAN", "relaxed_by": "our DFT code", "cell": {"a": 11.485}, "sites": [["Al", "16e", 0.13, 0.13, 0.13], ["Al", "16e", 0.6246, 0.6246, 0.6246], ["Sb", "4a", 0, 0, 0], ["As", "4b", 0.5, 0.5, 0.5], ["As", "24g", 0.5005, 0.25, 0.25]], "starting_structure": "an ordered model of a disordered alloy, made by putting other elements into a structure from the Materials Project or the Crystallography Open Database and relaxing it with the learned potential PET-OMat"}, "defect_in_r²SCAN": {"supercell_vectors_Å": [[0.0, 11.485, 0.0], [-11.485, 0.0, 0.0], [0.0, 0.0, 11.485]], "the_16_nearest_atoms_from_the_guest_by_charge_Å": {"0": [["Al", -1.37, -1.38, 1.43], ["Al", -1.37, 1.47, -1.36], ["Al", 1.49, -1.37, -1.35], ["Al", 1.46, 1.44, 1.41], ["As", 0.04, -2.81, -2.81], ["As", -2.81, 0.04, -2.82], ["As", -2.82, -2.83, 0.03], ["As", -2.82, 0.02, 2.88], ["As", 0.03, -2.83, 2.88], ["As", 0.03, 2.88, -2.83], ["As", 2.89, 0.02, -2.83], ["As", 0.03, 2.86, 2.86], ["As", -2.83, 2.9, 0.03], ["As", 2.88, 0.02, 2.86], ["As", 2.91, -2.84, 0.03], ["As", 2.89, 2.88, 0.01]], "-1": [["Al", 1.38, 1.38, 1.41], ["Al", 1.38, -1.41, -1.38], ["Al", -1.41, 1.38, -1.38], ["Al", -1.39, -1.39, 1.39], ["As", -0.02, 2.84, -2.84], ["As", 2.84, -0.02, -2.84], ["As", 2.84, 2.84, 0.02], ["As", -0.01, -2.85, 2.85], ["As", 2.85, 0.0, 2.86], ["As", -2.86, 2.85, 0.0], ["As", -2.86, 0.0, -2.85], ["As", 0.0, 2.85, 2.86], ["As", 0.0, -2.86, -2.85], ["As", -2.85, -0.01, 2.85], ["As", 2.85, -2.86, 0.0], ["As", -2.85, -2.85, 0.01]]}}}, "notes": {"on all the methods": ["Charges from +1 to −1 were calculated, in a supercell of 64 atoms whose images lie 11.5 Å apart. There, at one mean-value k-point, away from Γ, VASP relaxed 22 defect structures with PBEsol, and then, with r²SCAN, the best at each charge that the defect held. A relaxation stops, often at its first step in the second functional, once it is predicted to gain under 4 meV more in the first or 8 meV in the second (16 after its first step), and that gain is counted. One that runs out of steps may have up to 50 meV left. The size correction (after Kumagai and Oba) uses a static permittivity of 10.5. Of the structures in PBEsol, 12 began from random distortions, at charges of +1, 0 and −1. Where PBEsol left other forms near the best there, the lowest few were relaxed in r²SCAN too. That stage found no clearly lower state that is counted.", "Only the nearest neighbours are listed, so longer bonds may be left out.", "Every value leaves out spin–orbit coupling, which in r²SCAN narrows the host's gap by 0.13 eV (9%).", "The host was relaxed with its symmetry kept. On a coarser k-mesh that both codes took, VASP's gap with the supercell's PAW files differs from our DFT code's in HSE06 by +0.020 eV (+1.2%), and in DD-RSH-CAM by +0.085 eV (+4.8%). The conduction-band bottom is set by our DFT code's gap, so depths below it from VASP's cells would change by as much against VASP's own.", "DD-RSH-CAM's share of exact exchange comes from the electronic permittivity in r²SCAN, and wasn't made self-consistent. Fitted to the screening in the random-phase approximation on r²SCAN's bands, its inverse range is 1.18 Å⁻¹.", "The search can still miss a lower structure. In 91 settled defects of a random sample, twelve further random starting structures at each charge that they held lowered the least energy at some Fermi level by over 0.1 eV in 11, in r²SCAN's first supercell. The median of those falls was 0.4 eV (17% of the gap), and the largest 1.9 eV. Counting unstable charges too, 27 of 424 states fell by over 0.1 eV. This record's values include no such further random structures.", "To scale any error here, 0.1 eV is 6% of this crystal's gap in HSE06. The tests and other runs of ours that the methods' notes cite mostly used earlier builds of the programs."], "on r²SCAN": ["Aligned by the mean electrostatic potential, HSE06's valence-band top lies 0.25 eV below r²SCAN's, and its conduction-band bottom 0.03 eV above r²SCAN's, whose gap is 1.37 eV with the supercell's settings. Unless it is said below, a deep level stays put while those edges move, so its depth changes by that edge's shift.", "With r²SCAN, VASP also relaxed the states that are stable or nearly so in a larger supercell, of 128 atoms whose images lie 16.2 Å apart, and corrected them likewise. That changed their energies by +0.13 eV at +1, −0.01 eV at 0 and −0.01 eV at −1. In that cell they and the perfect crystal were last relaxed with four k-points in place of one, which by itself changed their energies by up to 0.01 eV, except that a state with a trapped or a widely spread carrier kept one, and takes that change from a state without it. The results include those changes, while the structures and the relaxation that follows a capture are the first cell's. Any other charge takes the change of the nearest one that was repeated. Counting from the valence-band top, the first cell alone gave (0/−1) at 0.22 eV.", "At a charge of 0 the hole has a wide orbital made of the band's own states, so that hole's energy is counted from the valence-band top, and moves with it from r²SCAN to HSE06.", "At a charge of −1, it has 4 Al at 2.41 Å, where Sb had 4 Al at 2.59 Å. At a charge of 0, with one unpaired electron, it has 4 Al at 2.42 to 2.49 Å, where Sb had 4 Al at 2.59 Å.", "These energies put the crystal 20 meV per atom above its competing phases of other formulas, which is within the functional's error, so it is taken as level with them, which narrows the chemical potentials' range or fixes them.", "The following capture's numbers are only for information, and aren't settled, since a carrier has a wide orbital, which so small a cell confines. At a charge of 0 the defect can capture an electron from the conduction-band bottom, which frees 1.44 eV. The atoms then move, by 1.1 amu^½ Å in mass-weighted distance, and give 0.14 eV to phonons, so the emission peaks at 1.30 eV. Of that relaxation, 0.03 eV is the correction for the cell's size, mostly for the ions' polarisation beyond it. The motion and its forces are only those within the cell. By the forces that set off that motion, the phonons' mean energy is 41 meV, and so the Huang–Rhys factor is 3.3. That makes the band 0.18 eV wide at half its height in the cold, and 0.22 eV at 300 K. The two states' parabolas cross 3.1 eV up, which is the classical barrier to capture without light. Any error in HSE06's gap passes into these energies.", "With the Fermi level at the valence-band top, the formation energy is 1.07 eV at a charge of +1. By these runs that charge is never stable, and in a larger cell the defect may not keep it.", "With the Fermi level less than 0.57 eV below the conduction-band bottom its energy is below zero, so it would form until it had pushed the Fermi level back.", "The level (0/−1) is probably shallow, since nearly all of its depth is the correction for the cell's size.", "The chemical potentials rest on energies at 0 K in r²SCAN, by our DFT code, of the elements, the host and any competing phases, each relaxed within its symmetry and searched for lower magnetic states in small cells. Those phases were picked from lists of known and predicted crystals by earlier calculations and learned potentials' estimates, so one may have been missed. Unmeasured cells that seem to be only the host with a little of the guest weren't counted."], "on HSE06": ["Our DFT code then relaxed the perfect cell and three of the defect's structures in HSE06, on the same lattice. The perfect cell's atoms moved by up to 0.01 Å, which gained 0.00 eV, and the defect's structures were given the same moves beforehand. The valence-band top and the gap of 1.66 eV are HSE06's by our DFT code for the crystal's own cell, whose atoms were relaxed likewise, but on a k-mesh and with its symmetry kept. That widened the gap by 0.01 eV.", "A carrier that is widely spread in r²SCAN isn't shown to be localised in the hybrid. In so small a cell such a hole's exchange with itself and the size correction tend to make its level too deep, and it may really be shallow.", "At each structure's end our DFT code searched for a lower electronic state, with the net spin free. The atoms were held in that search, so it can miss a state that is lower only once they have moved. For the states that count it found none more than 0.03 eV lower.", "With r²SCAN, VASP also relaxed the states that are stable or nearly so in a larger supercell, of 128 atoms whose images lie 16.2 Å apart, and corrected them likewise. That changed their energies by +0.13 eV at +1, −0.01 eV at 0 and −0.01 eV at −1. In that cell they and the perfect crystal were last relaxed with four k-points in place of one, which by itself changed their energies by up to 0.01 eV, except that a state with a trapped or a widely spread carrier kept one, and takes that change from a state without it. HSE06 wasn't run in that cell, and its energies at those charges are given the same changes. Any other charge takes the change of the nearest one that was repeated.", "As the Fermi level rises through the gap, the defect's charge goes from 0 to −1. (0/−1) lies 0.34 eV above the valence-band top and 1.32 eV below the conduction-band bottom. No positive state was found to be stable in the gap (though the crossing (+1/0) lies only 0.12 eV inside the valence band).", "Counting from the valence-band top, the study from r²SCAN's energies, in HSE06's gap of 1.65 eV on r²SCAN's structure, has (0/−1) at 0.22 eV.", "At a charge of −1, it has 4 Al at 2.41 Å, where Sb had 4 Al at 2.58 Å. At a charge of 0, with one unpaired electron, it has 4 Al at 2.43 to 2.53 Å, where Sb had 4 Al at 2.58 Å.", "The defect's own relaxation in HSE06 gained 0.06 eV at +1, 0.03 eV at 0 and 0.01 eV at −1.", "The following capture's numbers are only for information, and aren't settled, since a carrier has a wide orbital, which so small a cell confines. At a charge of 0 the defect can capture an electron from the conduction-band bottom, which frees 1.32 eV. The atoms then move, by 1.4 amu^½ Å in mass-weighted distance, and give 0.22 eV to phonons, so the emission peaks at 1.10 eV. Of that relaxation, 0.03 eV is the correction for the cell's size, mostly for the ions' polarisation beyond it. The motion and its forces are only those within the cell. By the forces that set off that motion, the phonons' mean energy is 40 meV, and so the Huang–Rhys factor is 5.6. That makes the band 0.22 eV wide at half its height in the cold, and 0.28 eV at 300 K. The two states' parabolas cross 1.4 eV up, which is the classical barrier to capture without light. Any error in HSE06's gap passes into these energies."], "on DD-RSH-CAM": ["Our DFT code then relaxed the perfect cell and three of the defect's structures in DD-RSH-CAM, on the same lattice. The perfect cell's atoms moved by up to 0.01 Å, which gained 0.00 eV, and the defect's structures were given the same moves beforehand. The valence-band top and the gap of 1.78 eV are DD-RSH-CAM's by our DFT code for the crystal's own cell, whose atoms were relaxed likewise, but on a k-mesh and with its symmetry kept. That hardly changed the gap. DD-RSH-CAM's share of exact exchange falls from 100% at short range to 12% at long range, which is the inverse of the crystal's electronic permittivity, and is half way between at 0.4 Å.", "A carrier that is widely spread in r²SCAN isn't shown to be localised in the hybrid. In so small a cell such a hole's exchange with itself and the size correction tend to make its level too deep, and it may really be shallow.", "At each structure's end our DFT code searched for a lower electronic state, with the net spin free. The atoms were held in that search, so it can miss a state that is lower only once they have moved. For the states that count it found none more than 0.03 eV lower.", "With r²SCAN, VASP also relaxed the states that are stable or nearly so in a larger supercell, of 128 atoms whose images lie 16.2 Å apart, and corrected them likewise. That changed their energies by +0.13 eV at +1, −0.01 eV at 0 and −0.01 eV at −1. In that cell they and the perfect crystal were last relaxed with four k-points in place of one, which by itself changed their energies by up to 0.01 eV, except that a state with a trapped or a widely spread carrier kept one, and takes that change from a state without it. DD-RSH-CAM wasn't run in that cell, and its energies at those charges are given the same changes. Any other charge takes the change of the nearest one that was repeated.", "As the Fermi level rises through the gap, the defect's charge goes from 0 to −1. (0/−1) lies 0.44 eV above the valence-band top and 1.35 eV below the conduction-band bottom. No positive state was found to be stable in the gap (though the crossing (+1/0) lies only 0.02 eV inside the valence band).", "Counting from the valence-band top, the study from r²SCAN's energies, in HSE06's gap of 1.7 eV, has (0/−1) at 0.22 eV. That puts (0/−1) 1.44 eV below HSE06's conduction-band bottom.", "At a charge of −1, it has 4 Al at 2.42 Å, where Sb had 4 Al at 2.58 Å. At a charge of 0, with one unpaired electron, it has 4 Al at 2.43 to 2.53 Å, where Sb had 4 Al at 2.58 Å.", "The defect's own relaxation in DD-RSH-CAM gained 0.05 eV at +1, 0.03 eV at 0 and 0.01 eV at −1.", "The following capture's numbers are only for information, and aren't settled, since a carrier has a wide orbital, which so small a cell confines. At a charge of 0 the defect can capture an electron from the conduction-band bottom, which frees 1.35 eV. The atoms then move, by 1.4 amu^½ Å in mass-weighted distance, and give 0.22 eV to phonons, so the emission peaks at 1.13 eV. Of that relaxation, 0.03 eV is the correction for the cell's size, mostly for the ions' polarisation beyond it. The motion and its forces are only those within the cell. By the forces that set off that motion, the phonons' mean energy is 40 meV, and so the Huang–Rhys factor is 5.4. That makes the band 0.22 eV wide at half its height in the cold, and 0.27 eV at 300 K. The two states' parabolas cross 1.5 eV up, which is the classical barrier to capture without light. Any error in DD-RSH-CAM's gap passes into these energies."]}, "run_times": ["HSE06 single point, with a search for lower states, in our DFT code, 2 runs (64 atoms): 121 to 169 s each on 8 vCPUs (AMD EPYC, Intel Xeon).", "HSE06 relaxation, with a search for lower states, in our DFT code, 4 runs (64 atoms): 130 to 451 s each on 8 vCPUs (AMD EPYC, Intel Xeon).", "HSE06 band edges of the host in our DFT code (16 atoms): 17 s on 16 vCPUs (AMD EPYC).", "HSE06 relaxation of the host's own cell in our DFT code (16 atoms): 30 s on 8 vCPUs (AMD EPYC).", "HSE06 band edges of the host in our DFT code (16 atoms): 30 s on 8 vCPUs (AMD EPYC).", "DD-RSH-CAM single point, with a search for lower states, in our DFT code, 2 runs (64 atoms): 161 to 166 s each on 8 vCPUs (AMD EPYC, Intel Xeon).", "DD-RSH-CAM relaxation, with a search for lower states, in our DFT code, 4 runs (64 atoms): 114 to 1,079 s each on 8 vCPUs (AMD EPYC, Intel Xeon).", "DD-RSH-CAM band edges of the host in our DFT code (16 atoms): 21 s on 16 vCPUs (AMD EPYC).", "DD-RSH-CAM relaxation of the host's own cell in our DFT code (16 atoms): 45 s on 8 vCPUs (AMD EPYC).", "HSE06 single point of a reference in our DFT code, 2 runs (2 atoms): 16 to 18 s each on 8 vCPUs (AMD EPYC).", "r²SCAN single point, with a search for lower states, in our DFT code, 3 runs (64 atoms): 60 to 92 s each on 8 vCPUs (Intel Xeon).", "r²SCAN single point of a reference in our DFT code, 2 runs (2 atoms): 4 to 5 s each on 8 vCPUs (AMD EPYC)."]}